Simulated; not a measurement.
{"material": "amorphous Hf₈₂Ta₁₈ oxide", "nominal_atomic_percent": {"Hf": 26.54, "O": 67.64, "Ta": 5.83}, "how_its_cells_were_made": "The learned potential PET-MAD-S 1.6 cooled 6 melts of about 102 atoms (starting temperature 4100 to 4500 K) at 91 to 99 K/ps, with its pressure corrected to DFT's, to 45% of their starting temperature, and then to 300 K in a few ps. VASP, in r²SCAN+rVV10 without spin, then relaxed each glass's atoms and volume at 0 K. Springs kept the hot anions from pairing. So fast a quench leaves more disorder than a real glass has, and the composition may really crystallise or unmix.", "cell": "Number 2 of 6. One cell's values scatter about the glass's.", "atoms_in_the_cell": {"Hf": 27, "O": 69, "Ta": 6}, "structure": {"method": "A learned potential's quench, last relaxed in r²SCAN+rVV10 by our DFT code.", "cubic_cell_side_angstrom": 10.904, "positions_angstrom": {"Hf": [[0.96, 4.02, 5.64], [10.75, 6.22, 3.38], [5.21, 2.92, 8.68], [3.24, 1.55, 5.62], [6.54, 0.51, 7.19], [0.55, 0.52, 7.31], [1.33, 3.65, 1.53], [5.28, 9.78, 1.42], [9.43, 2.93, 3.0], [4.89, 5.98, 6.66], [9.42, 4.68, 0.05], [6.79, 6.93, 0.25], [6.44, 1.55, 3.71], [6.17, 8.34, 7.83], [6.95, 5.33, 3.33], [9.24, 1.92, 9.4], [8.27, 6.25, 6.05], [1.35, 3.38, 8.89], [4.0, 3.92, 3.17], [3.37, 7.0, 2.06], [3.8, 1.74, 0.72], [9.37, 9.41, 5.82], [8.18, 8.77, 2.92], [0.0, 7.97, 8.35], [6.6, 3.23, 0.89], [3.53, 0.03, 8.86], [8.39, 9.83, 10.19]], "O": [[5.7, 2.01, 10.42], [0.29, 4.22, 3.36], [8.25, 8.03, 4.78], [6.37, 5.09, 10.9], [2.6, 5.12, 2.19], [7.53, 9.66, 6.85], [7.0, 2.54, 7.65], [9.55, 7.54, 6.99], [6.44, 5.47, 5.26], [10.24, 9.85, 7.81], [5.02, 0.04, 5.43], [7.76, 0.38, 9.03], [4.47, 4.47, 7.83], [7.5, 1.07, 5.49], [7.82, 3.2, 4.38], [8.91, 5.67, 4.11], [4.49, 7.37, 7.98], [9.96, 7.82, 2.21], [1.56, 7.89, 7.26], [6.03, 3.56, 2.89], [3.3, 2.02, 9.42], [8.26, 4.42, 1.86], [1.78, 7.23, 3.4], [7.37, 9.53, 0.99], [5.26, 10.14, 8.28], [2.49, 10.9, 7.14], [4.79, 2.38, 4.55], [6.39, 9.84, 3.37], [1.88, 7.59, 0.73], [8.81, 4.51, 6.84], [1.26, 4.7, 7.48], [6.9, 6.5, 7.48], [8.08, 3.21, 10.36], [0.15, 6.53, 9.72], [10.28, 8.95, 10.33], [9.32, 10.15, 3.74], [0.46, 6.02, 5.31], [1.75, 10.08, 9.65], [10.72, 1.38, 3.04], [10.61, 0.2, 5.55], [10.3, 3.74, 9.34], [7.79, 1.82, 2.19], [5.13, 0.88, 2.12], [10.17, 2.9, 5.18], [7.17, 7.06, 2.25], [2.1, 0.45, 4.35], [0.03, 5.61, 1.31], [4.54, 3.55, 1.07], [3.24, 6.21, 5.55], [10.31, 3.1, 1.1], [9.55, 1.7, 7.4], [3.09, 8.97, 5.22], [0.28, 8.75, 4.86], [8.8, 6.62, 0.04], [1.54, 2.28, 6.79], [1.7, 1.42, 0.56], [1.89, 4.08, 10.6], [4.63, 1.52, 7.39], [0.72, 10.06, 1.78], [5.6, 8.03, 5.69], [7.18, 8.32, 9.58], [4.96, 7.83, 0.72], [2.69, 3.48, 4.87], [2.76, 2.5, 2.39], [0.41, 1.4, 9.2], [4.05, 8.91, 2.82], [4.87, 5.88, 3.01], [9.65, 0.47, 10.85], [4.14, 10.64, 10.89]], "Ta": [[4.84, 9.28, 4.61], [0.44, 10.69, 3.69], [0.67, 0.0, 0.05], [8.53, 2.81, 6.16], [1.87, 7.53, 5.41], [0.07, 7.4, 0.51]]}}, "density": {"method": "The volume that VASP's r²SCAN+rVV10 gave after the learned potential's quench.", "known_error": "It was 4% from the measured density (root mean square) in 45 oxide glasses and dense films.", "g_per_cm3": 8.98}, "thermal_conductivity": {"method": "Calculated by the harmonic theory of Allen and Feldman, in r²SCAN+rVV10 without spin, by our plane-wave PAW DFT code. That relaxed the cell's atoms again at its volume, to 0.003 eV/Å, and found its force constants by perturbation theory, at 500 eV and Γ. They were interpolated to 4×4×4 wavevectors, with the long-ranged forces of the Born charges. A mode's diffusivity sums its couplings to the others by the heat flux, and we gave that sum's delta function a Gaussian's standard deviation of 1.1 meV, which is four spacings of the lower half of the modes. The modes have Bose–Einstein statistics, and the structure is frozen at every temperature. Anharmonicity, the long free paths of sound waves, any electrons' heat and a film's interfaces are left out.", "known_error": "It usually reads low, and it failed its check on films. For about 55 bulk oxide glasses at room temperature, it gave a median 0.8 of the measured value, and 0.65 to 1.1 for eight in ten. About a quarter of those were measured as diffusivities, which we multiplied by our own heat capacities. For 19 oxide and nitride films the median was 0.8 too, but that range was 0.5 to 1.6, and it predicted the changes between one laboratory's films no better than assuming none. In–Zn and In–Ga–Zn oxides read 0.45 to 0.75, and no oxide of Hf or Zr could be checked. Other temperatures are nearly unchecked, and the cold values can be much lower still, as Si₃N₄'s was at 100 K.", "at_300_k_w_per_m_k": 0.731, "along_x_y_and_z_at_300_k_w_per_m_k": [0.77, 0.688, 0.734], "by_temperature_w_per_m_k": {"100 K": 0.356, "150 K": 0.49, "200 K": 0.595, "250 K": 0.673, "300 K": 0.731, "400 K": 0.803, "500 K": 0.844, "600 K": 0.869}}, "dielectric_response": {"method": "Perturbation theory in r²SCAN+rVV10 by our DFT code, on a shifted 2×2×2 mesh, with the ions' part from the harmonic modes at Γ. One soft mode can dominate that part in a cell.", "known_error": "These weren't themselves checked against measurements. In 356 oxide cells both constants were a median 2% above those of a method in VASP, whose static constant erred by about 25% against measured oxides. That one was 1.6 to 1.8 times too high for five of nine films with much La or Zr, and only 0.4 to 0.6 of the four highest measured constants, those of Nb₂O₅, SrTa₂O₆, LaLuO₃ and a bismuth borate.", "electronic_dielectric_constant": 4.32, "static_dielectric_constant": 19.1, "mean_born_charges_e": {"Hf": 4.99, "O": -2.48, "Ta": 6.02}}, "run_times": ["r²SCAN+rVV10 relaxation, perturbation theory with a field and Allen–Feldman sums in our DFT code (102 atoms): 923 s on 16 vCPUs (AMD EPYC)."]}